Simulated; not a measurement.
{"series": "Selective deposition: each precursor, with no inhibitor, on two surfaces. The first is Si(100)-(2×1), with one H on each dimer atom, and the second is methylated amorphous SiO₂ (a model of SiOCH), with 2.8 Si–CH₃ and 1.4 OH per nm²", "what_changes": "the precursor", "about": "These values are gathered from the members' own records, and the series may have further members that aren't given here. A pair of members is compared in the methods that have both. The methods disagree on it if two put it in opposite orders, each by more than any stated margin, and it's otherwise too close to tell if one is within that margin. Signs are counted likewise. A percentage is null where the mean size is within the margin. Agreement between methods doesn't show that they're right.", "quantities": [{"quantity": "the precursor's binding energy on the first clean surface less that on the second, in eV, which is negative where the first binds it more strongly", "methods_and_checks": ["Plane-wave PAW DFT, on periodic slabs. Learned potentials quenched any glass and proposed the poses and paths, and r²SCAN+rVV10 refined the lowest, so it gives the structures, bond lengths and charges. The other functionals' energies are single points on those structures, with hybrids only where the slab has a gap. A lower pose or path may exist, and only a few sorts of first reaction were searched. This method's transition states missed our check against measurements: r²SCAN+rVV10 put 18 of 19, mostly of small molecules on silicon and metals, lower against the gas than experiments do, and was off by 0.38 eV on average (76% of their mean size, or 3.7 decades in a rate at 250 °C), and rev-vdW-DF2 by 0.30 eV (59%). A second check judged r²SCAN+rVV10's mean errors by pass marks that we fixed beforehand. Its measurements are mostly of small molecules, and its desorptions mostly of weakly bound ones, near 200 K. The 55 free-energy barriers to desorption from metals were 22% off, mostly too high, which passes, but is no better than guessing one value for all (rev-vdW-DF2 was 30% off, mostly too low, and misses). Without Au and Ag r²SCAN+rVV10's error is 32%, which would miss. The 31 on bare oxides and graphite were 18% off, which passes (rev-vdW-DF2 was 29% off, and misses). The 20 prefactors of desorption were 1.5 decades off, mostly too high, which only just passes, but is no better than guessing one value for all. The 16 free-energy barriers to a first reaction on metals were 26% off, mostly too low, which misses (rev-vdW-DF2 was 26% off, mostly too low, and misses). The 14 free-energy barriers to a layer's decomposition on metals were 51% off, mostly too high, which misses, and is no better than guessing one value for all (rev-vdW-DF2 was 50% off, and misses). The worst was four times too high, in a perfect layer that left its fragments no free site, and 3 more layers gave no value. The 10 chances that a precursor reacts at a collision were 4.2 decades off, too high in 8, which misses, and is no better than guessing one value for all (rev-vdW-DF2 was 4.0 decades off, too high in 8, and misses). About half of those references are our estimates from the dose that saturates a face, whereas the calculation is for its best site. The 12 chances that H₂ or CH₄ reacts at a collision with a metal were 1.6 decades off, too high in 12, which passes (rev-vdW-DF2 was 1.0 decades off, too high in 10, and passes). The 43 full layers' densities were 27% off, which misses. On metals the outcome was right for 42 of 43 molecules that react on heating, and 18 of 27 that leave whole, which misses. Another 5 of its slowest cases hadn't ended. No rate was checked for a precursor of Mo, Ru or Hf, on a native oxide, or for any precursor on a layer. These are calculated steps on ideal slabs, and no forecast of whether or where a film grows, even where the methods agree. A rule that we built on such steps called 22 of 50 published cases of selective deposition rightly (44%), where always saying “no selectivity” gets 25. Our H-terminated Si(100) is taken to keep all its H, but a dimer's loss of H₂ costs only 2.2 eV on average in r²SCAN+rVV10. So a hot face has some bare dimers, whose reactions are left out, and can outweigh those that are given."], "members": [{"member": "Ru(dmbd)(CO)₃ [tricarbonyl(2,3-dimethylbutadiene)ruthenium]", "note": "Its binding on H-terminated Si has these doubts. D3's coefficients for Ru switch near these structures, by a step of about 0.10 eV for each such atom, so HSE06-D3(BJ)'s values are less sure.", "r²SCAN+rVV10": 0.13, "rev-vdW-DF2": 0.08, "optB88-vdW": 0.16, "HSE06-D3(BJ)": 0.09, "ωB97M-V": 0.05}, {"member": "SiH₂I₂ [diiodosilane]", "r²SCAN+rVV10": 0.2, "rev-vdW-DF2": 0.17, "optB88-vdW": 0.28, "HSE06-D3(BJ)": 0.22, "ωB97M-V": 0.15}, {"member": "SiH₃(NSi₂H₆) [trisilylamine]", "r²SCAN+rVV10": 0.11, "rev-vdW-DF2": 0.1, "optB88-vdW": 0.19, "HSE06-D3(BJ)": 0.1, "ωB97M-V": 0.04}, {"member": "Si₂Cl₆ [hexachlorodisilane]", "r²SCAN+rVV10": 0.07, "rev-vdW-DF2": 0.04, "optB88-vdW": 0.09, "HSE06-D3(BJ)": 0.02, "ωB97M-V": -0.05}], "agreement": {"margin": 0.05, "all methods": {"on_each_member's_sign": {"agree": 1, "disagree": 0, "too_close_to_tell": 3}, "on_each_pair's_order": {"agree": 3, "disagree": 0, "too_close_to_tell": 3}}, "rev-vdW-DF2 against r²SCAN+rVV10": {"on_each_member's_sign": {"agree": 3, "disagree": 0, "too_close_to_tell": 1}, "on_each_pair's_order": {"agree": 3, "disagree": 0, "too_close_to_tell": 3}, "mean_difference": -0.03, "mean_absolute_difference_as_percent_of_the_mean_size": 23.5, "mean_absolute_difference_in_changes_between_members_as_percent_of_their_mean_size": 29.3}, "optB88-vdW against r²SCAN+rVV10": {"on_each_member's_sign": {"agree": 4, "disagree": 0}, "on_each_pair's_order": {"agree": 4, "disagree": 0, "too_close_to_tell": 2}, "mean_difference": 0.0525, "mean_absolute_difference_as_percent_of_the_mean_size": 41.2, "mean_absolute_difference_in_changes_between_members_as_percent_of_their_mean_size": 56.1}, "HSE06-D3(BJ) against r²SCAN+rVV10": {"on_each_member's_sign": {"agree": 3, "disagree": 0, "too_close_to_tell": 1}, "on_each_pair's_order": {"agree": 4, "disagree": 0, "too_close_to_tell": 2}, "mean_difference": -0.02, "mean_absolute_difference_as_percent_of_the_mean_size": 23.5, "mean_absolute_difference_in_changes_between_members_as_percent_of_their_mean_size": 58.5}, "ωB97M-V against r²SCAN+rVV10": {"on_each_member's_sign": {"agree": 1, "disagree": 0, "too_close_to_tell": 3}, "on_each_pair's_order": {"agree": 4, "disagree": 0, "too_close_to_tell": 2}, "mean_difference": -0.08, "mean_absolute_difference_as_percent_of_the_mean_size": 62.7, "mean_absolute_difference_in_changes_between_members_as_percent_of_their_mean_size": 53.7}}}]}